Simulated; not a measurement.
{"title": "an adsorbed AlI taking I from the terrace, and leaving as AlI₂, on Al(111) with 4 I on the cell's terrace", "sort": "a metal adatom's uptake of a ligand, and its desorption", "process": "chemical etching, by neutral molecules or atoms in a vacuum, with no ions, light or solvent", "equation": "*AlI + *I → AlI₂(g)", "notation": "A star marks an atom or group that is bound to the metal, and (g) one molecule in the gas. The adatom is written with every ligand that touches it, whether or not that also touches the terrace.", "surface": "Al(111), with one Al adatom as *AlI, and 4 further I on the terrace in each cell (3.6 per nm²). A learned potential relaxed 240 arrangements, and DFT 3 of the lowest that have just those ligands on the adatom, a further I near it and a whole terrace. The lowest that kept those ligands and the terrace in DFT is used, and another form may be lower.", "series": [{"series": "A metal's adatom takes a ligand from the terrace and desorbs (the element that it takes: I; the atoms of that element that it already has: 1; its other ligands, which are O atoms: 0; the atoms of that element on the cell's terrace: 4)", "what_changes": "the metal and its face", "here": "Al on Al(111)"}, {"series": "A metal's adatom takes a ligand from the terrace and desorbs (the metal and its face: Al on Al(111); the atoms of that element that it already has: 1; its other ligands, which are O atoms: 0; the atoms of that element on the cell's terrace: 4)", "what_changes": "the element that it takes", "here": "I"}, {"series": "A metal's adatom takes a ligand from the terrace and desorbs (the metal and its face: Al on Al(111); the element that it takes: I; its other ligands, which are O atoms: 0; the atoms of that element on the cell's terrace: 4)", "what_changes": "the atoms of that element that it already has", "here": 1}, {"series": "A metal's adatom takes a ligand from the terrace and desorbs (the metal and its face: Al on Al(111); the element that it takes: I; the atoms of that element that it already has: 1; its other ligands, which are O atoms: 0)", "what_changes": "the atoms of that element on the cell's terrace", "here": 4}], "method": {"slab": "The slab was cut from the bulk crystal, with 4 atomic layers. The lowest 2 are held at the bulk's places. For this record DFT relaxed all but the 32 held atoms of the slab's 70 (Al₆₅I₅), in a periodic cell of 11.28 by 11.28 Å at 120° (1.10 nm²) that is 25 Å high.", "dft": "Plane-wave PAW DFT, with a cutoff of 510 eV (around which the plane waves fade out), a 3×3 mesh of k-points centred on Γ, Gaussian smearing of 0.2 eV and a dipole correction. Each gas is one molecule in a box, at the same cutoff. Structures were converged on r²SCAN+rVV10's own forces, to 0.03 eV/Å unless a doubt says otherwise, by our optimiser, in which a learned potential only chooses the next point. Each energy is then a single point with a search for lower electronic states, magnetic ones included. The values in rev-vdW-DF2 and RPBE are such single points on r²SCAN+rVV10's structures, and not those methods' own minima or saddles. RPBE has no dispersion term, so can put a state that dispersion binds, as it does a large adsorbed molecule, far too high.", "search": "Paths were searched with the potential PET-MAD (PET-MAD-S 1.6, learned from r²SCAN without spin), with D3(BJ) added. From 8 choices of reacting atoms it relaxed 455 poses with the bonds half made, tried to climb from 41 of them to saddles, and drove the bonds from 40 other starts, and found 51 paths, repeats included. The choices were of these sorts: with I pulled along the terrace; with I pulled off the terrace. 6 of the lowest paths were then tried in DFT. The record gives the lowest, preferring those without side reactions. Each saddle has a negative curvature in DFT, and was followed down on both sides. A lower path, or another reaction altogether, may exist. Beside those counts, a second search from 66 new starts, with another learned potential, offered DFT one further path.", "zero_point_terms": "They are harmonic, from the vibrations of 8 atoms at and around the reacting bonds, with all the others held.", "warnings": "The optimiser's points go through the program's interface for dynamics, which can warn of a trajectory's energy whenever the search jumps to an unrelated structure. A real change of electronic state at a given structure shows against its single point, and is then listed as a doubt."}, "known_errors": ["This sort of step hasn't been checked against measurements. In a related check of 14 measured bonds of H, O, Cl and I atoms to metals, r²SCAN+rVV10 overbound by a mean 12% (28% in the four with a halogen), where RPBE erred by 5%.", "In 25 such steps whose site and path were searched again, from other seeds and harder, the barrier moved by a mean 0.09 eV (16%). It fell by 0.1 to 0.2 eV in four, and rose by 0.1 to 0.5 eV in six. ", "Energies are electronic ones, extrapolated to no smearing, with no zero-point, thermal or entropy terms and no spin–orbit coupling. They hold for this slab and coverage, and the slab's size wasn't varied for this case.", "The adatom stands for one that a step edge, an ion or earlier etching has supplied, and the cost of making it isn't included. Real metals often etch through a thicker reacted layer, or as dimers and trimers, which weren't calculated."], "doubts": ["The leaving molecule has an open shell, for which semilocal DFT without spin–orbit coupling is less sure. That bears only on the energies to the gas.", "Some of these results are doubtful; see the notes after them."], "reacting_bonds": {"mechanism_searched": "The adatom binds one more I, which may also stay bound to the terrace. The path ends at the adsorbed AlI₂, if that has a minimum, and the desorption is then given only as an energy.", "bonds_to_form": ["Al65–I70"], "bonds_free_to_break_or_stay": ["Al52–I70", "Al49–I70"]}, "outcome": "One saddle was found on the path. The step's largest rise is from the path's end to the products apart. The barrier's saddle is that of the approach across the terrace, with the new bond's atoms still 3.9 Å apart. At the path's end the new ligand is on 1 terrace atom.", "values": [{"quantity": "barrier", "definition": "The energy of the saddle less that of the surface before the step.", "eV": {"r²SCAN+rVV10": 0.02, "rev-vdW-DF2": 0.03, "RPBE": 0.04}, "agreement": "The slab's 2 methods with dispersion span 0.01 eV.", "zero_point_term_to_add_eV": {"r²SCAN+rVV10": 0.0}}, {"quantity": "reverse barrier", "definition": "The energy of the saddle less that of the path's end.", "eV": {"r²SCAN+rVV10": 0.31, "rev-vdW-DF2": 0.29, "RPBE": 0.25}, "agreement": "The slab's 2 methods with dispersion span 0.02 eV, or 6% of r²SCAN+rVV10's value.", "zero_point_term_to_add_eV": {"r²SCAN+rVV10": 0.0}}, {"quantity": "largest rise", "definition": "Each method's own largest rise from one state to a later one, between the reactants and the products, among the states that it calculated. In r²SCAN+rVV10 it's from the path's end to the products apart.", "eV": {"r²SCAN+rVV10": 2.52, "rev-vdW-DF2": 2.46, "RPBE": 1.42}, "agreement": "The slab's 2 methods with dispersion span 0.06 eV, or 2% of r²SCAN+rVV10's value.", "zero_point_term_to_add_eV": {"r²SCAN+rVV10": -0.02}}, {"quantity": "reaction energy", "definition": "The energy of the products apart less that of the surface before the step. It's negative where the step releases energy. The surface after is the lowest of 6 relaxed forms.", "eV": {"r²SCAN+rVV10": 2.22, "rev-vdW-DF2": 2.2, "RPBE": 1.22}, "agreement": "The slab's 2 methods with dispersion agree on the sign, and span 0.02 eV, or 1% of r²SCAN+rVV10's value. RPBE, without dispersion, has the same sign as r²SCAN+rVV10.", "zero_point_term_to_add_eV": {"r²SCAN+rVV10": -0.02}}, {"quantity": "reaction energy before anything leaves", "definition": "The energy of the path's end less that of the surface before the step. The path's end may not be the adsorbed product's lowest form.", "eV": {"r²SCAN+rVV10": -0.3, "rev-vdW-DF2": -0.26, "RPBE": -0.21}, "agreement": "The slab's 2 methods with dispersion agree on the sign, and span 0.04 eV, or 13% of r²SCAN+rVV10's value. RPBE, without dispersion, has the same sign as r²SCAN+rVV10.", "zero_point_term_to_add_eV": {"r²SCAN+rVV10": 0.0}}, {"quantity": "desorption energy of what leaves", "definition": "The energy of the products apart less that of the path's end. It includes the surface's relaxation afterwards, and no barrier to it was searched for. The path's end may not be the adsorbed product's lowest form.", "eV": {"r²SCAN+rVV10": 2.52, "rev-vdW-DF2": 2.46, "RPBE": 1.42}, "agreement": "The slab's 2 methods with dispersion agree on the sign, and span 0.06 eV, or 2% of r²SCAN+rVV10's value. RPBE, without dispersion, has the same sign as r²SCAN+rVV10.", "zero_point_term_to_add_eV": {"r²SCAN+rVV10": -0.02}}], "rate_constants": {"about": "log₁₀ of rates in s⁻¹ over one saddle at one site, by harmonic transition-state theory. Each takes its method's energies, and r²SCAN+rVV10's quantum vibrations of the atoms that the zero-point terms cover, with those under 50 cm⁻¹ raised to that. The spread is that of the methods with dispersion. It isn't the whole error, since tunnelling, other paths, anharmonic motion and the other atoms' entropy are left out. None is given where a barrier is too low for the theory, or from a molecule that the method binds by under 3kT. They haven't been checked against measurements, and aren't rates of growth or etching.", "tables": [{"of": "Backwards from the path's end over the saddle.", "rates": [{"celsius": 25, "log10_per_second": {"r²SCAN+rVV10": 7.1, "rev-vdW-DF2": 7.6, "RPBE": 8.2}, "spread_in_decades": 0.5}, {"celsius": 250, "log10_per_second": {"r²SCAN+rVV10": 9.4, "rev-vdW-DF2": 9.7, "RPBE": 10.0}, "spread_in_decades": 0.3}, {"celsius": 600, "log10_per_second": {"r²SCAN+rVV10": 10.6, "rev-vdW-DF2": 10.8, "RPBE": 11.0}, "spread_in_decades": 0.2}]}]}, "notes": ["In the surface after the step the other adsorbed I atoms are in the lowest arrangement that was relaxed for this record, so the energies to the gas include their rearranging.", "A separate search found no form of the adsorbed product that lies more than 0.05 eV below the path's end in r²SCAN+rVV10."], "states": {"about": "All of these are r²SCAN+rVV10's, unless a key names another method. An atom's number is its place in the cell, and a bonded neighbour is any atom within about 1.3 times the sum of the covalent radii, which at a saddle can be a mere contact. Energies count from the surface before the step, with any arriving gas far away. An imaginary wavenumber is from DFT's curvature along a direction that the optimiser's model gave, so its size is a lower limit. Bader's charges are left out where their basins were doubtful, and on a slab with covalent bonds between like atoms, where their signs can mislead. Löwdin's are on another scale, and are too positive by the electrons that their orbitals miss, as their mean shows. Atoms' moments are Hirshfeld's. Where a molecule has no bound empty level, its LUMO is a state of its box. The dipole is the whole cell's, and is positive where its positive end is on top.", "in_order": [{"state": "the surface before the step", "is": "a minimum", "energy_eV": 0.0, "lengths_Å": {"Al65–I70": 4.35, "Al52–I70": 2.83, "Al49–I70": 2.92}, "bonded_neighbours_Å": {"Al49": "9 Al at 2.78 to 2.92, I70 2.92", "Al52": "9 Al at 2.80 to 2.92, I70 2.83", "Al65": "I66 2.48, Al56 2.59, Al55 2.65, Al51 2.66", "I70": "Al52 2.83, Al49 2.92"}, "bader_charges_e": {"Al49": 0.27, "Al52": 0.38, "Al65": 0.52, "I70": -0.67}, "loewdin_charges_e": {"Al49": 0.08, "Al52": 0.12, "Al65": 0.22, "I70": -0.03, "mean of all atoms": 0.05}, "work_function_eV": 4.9, "dipole_e_Å": -0.5}, {"state": "the path's start", "is": "a minimum", "energy_eV": 0.0, "lengths_Å": {"Al65–I70": 4.33, "Al52–I70": 2.83, "Al49–I70": 2.91}, "other_bonds_since_the_reactants": "Al63–I69 parted"}, {"state": "the saddle", "is": "a saddle", "energy_eV": 0.02, "lengths_Å": {"Al65–I70": 3.94, "Al52–I70": 2.67, "Al49–I70": 3.42}, "angles_deg": {"Al52–I70–Al65": 63, "Al49–I70–Al65": 112}, "imaginary_wavenumber_per_cm": 15, "bonded_neighbours_Å": {"Al49": "9 Al at 2.78 to 2.85", "Al52": "I70 2.67, 9 Al at 2.81 to 2.98", "Al65": "I66 2.48, Al56 2.61, Al51 2.65, Al55 2.68", "I70": "Al52 2.67"}, "loewdin_charges_e": {"Al49": 0.08, "Al52": 0.12, "Al65": 0.24, "I70": -0.09, "mean of all atoms": 0.05}, "work_function_eV": 5.01, "dipole_e_Å": -0.58, "other_bonds_since_the_reactants": "Al63–I69 parted"}, {"state": "the path's end", "is": "a minimum", "energy_eV": -0.3, "lengths_Å": {"Al65–I70": 2.63, "Al52–I70": 2.95, "Al49–I70": 4.24}, "bonded_neighbours_Å": {"Al49": "9 Al at 2.79 to 2.83", "Al52": "9 Al at 2.79 to 2.94, I70 2.95", "Al65": "I66 2.51, I70 2.63, Al51 2.63, Al56 2.63", "I70": "Al65 2.63, Al52 2.95"}, "loewdin_charges_e": {"Al49": 0.05, "Al52": 0.1, "Al65": 0.25, "I70": 0.01, "mean of all atoms": 0.05}, "work_function_eV": 4.89, "dipole_e_Å": -0.51, "other_bonds_since_the_reactants": "Al58–I67 formed, and Al59–I67 and Al63–I69 parted"}, {"state": "the surface after the step", "is": "a minimum", "bonded_neighbours_Å": {"Al49": "9 Al at 2.80 to 2.83", "Al52": "9 Al at 2.79 to 2.83"}, "loewdin_charges_e": {"Al49": 0.06, "Al52": 0.07, "mean of all atoms": 0.05}, "work_function_eV": 4.65, "dipole_e_Å": -0.35}, {"state": "the leaving gas", "is": "a molecule of AlI₂", "lengths_Å": {"Al65–I70": 2.49}, "bonded_neighbours_Å": {"Al65": "I70 2.49, I66 2.49", "I70": "Al65 2.49"}, "bader_charges_e": {"Al65": 1.43, "I70": -0.72}, "loewdin_charges_e": {"Al65": 0.38, "I70": -0.11, "mean of all atoms": 0.05}, "moments_muB": {"molecule": 1.0, "Al65": 0.69, "I66": 0.15, "I70": 0.15}, "homo_lumo_gap_eV": {"r²SCAN+rVV10": 1.97}}]}, "structures": {"about": "Positions in Å of the reacting groups and the atoms that hold them, with the vacuum along +z. The minima and saddles are r²SCAN+rVV10's. The slab is periodic in its plane, so two bonded atoms may be printed a cell apart.", "the path's start": "Al49 0.00 6.49 12.98; Al51 2.77 1.60 12.88; Al52 1.42 4.05 13.01; Al55 5.63 1.62 12.87; Al56 4.23 4.20 12.86; Al65 4.18 2.57 14.89; I66 4.22 2.67 17.37; I70 0.89 5.33 15.49", "the saddle": "Al49 0.00 6.49 12.88; Al51 2.78 1.61 12.87; Al52 1.41 4.06 13.08; Al55 5.64 1.62 12.86; Al56 4.23 4.18 12.87; Al65 4.18 2.55 14.90; I66 4.42 2.48 17.37; I70 0.96 4.70 15.63", "the path's end": "Al49 0.00 6.50 12.84; Al51 2.81 1.58 12.83; Al52 1.40 4.06 13.02; Al55 5.65 1.63 12.91; Al56 4.29 4.13 12.89; Al65 3.59 2.78 15.04; I66 5.16 1.87 16.76; I70 1.48 4.06 15.97"}, "notes_on_the_results": {"doubts": ["Another form of this site took a further ligand with no barrier as DFT relaxed it, and ended 0.31 eV below the one that is used.", "By the path's end, Al58–I67 formed, and Al59–I67 parted too. The equation doesn't show that, and the energies include it."]}, "run_times": ["search for an adatom's site with the learned potential PET-MAD and D3(BJ), 2 runs (70 atoms): 416 to 694 s each on 16 vCPUs (AMD EPYC, Intel Xeon).", "r²SCAN+rVV10 relaxation, with the learned potential PET-MAD choosing the steps, 13 runs (67 to 70 atoms): 60 to 182 s each on 16 vCPUs (AMD EPYC, Intel Xeon).", "r²SCAN+rVV10 single point, with a search for lower electronic states, 16 runs (67 to 70 atoms): 116 to 390 s each on 16 vCPUs (AMD EPYC, AMD EPYC 9755, Intel Xeon).", "r²SCAN+rVV10 relaxations of a molecule in the DFT code, from several shapes and spins (3 atoms): 311 s on 8 vCPUs (AMD EPYC 9755).", "starts for a second search with the learned potential PET-MAD and D3(BJ), 2 runs (70 atoms): 393 to 411 s each on 8 vCPUs (AMD EPYC).", "searches for saddles and their ends with a learned potential, and not DFT, 2 runs (70 atoms): 17 to 31 s each on one shared H100.", "single points on a second search's paths with the learned potential PET-MAD and D3(BJ), 2 runs (70 atoms): 75 to 82 s each on 4 vCPUs (AMD EPYC).", "search for the step's paths with the learned potential PET-MAD and D3(BJ), 2 runs (70 atoms): 558 to 1,812 s each on 16 vCPUs (Intel Xeon).", "r²SCAN+rVV10 search for saddles and their ends in the DFT code, with the learned potential PET-MAD choosing the steps (70 atoms): 2,302 s on 16 vCPUs (Intel Xeon).", "relaxations with the learned potential PET-MAD and D3(BJ) (67 atoms): 514 s on 8 vCPUs (AMD EPYC).", "r²SCAN+rVV10 relaxation of a molecule in the DFT code, with the learned potential PET-MAD choosing the steps, 2 runs (3 atoms): 121 to 122 s each on 8 vCPUs (Intel Xeon).", "r²SCAN+rVV10 single point of a molecule in the DFT code, with a search for lower electronic states, 2 runs (3 atoms): 84 to 98 s each on 8 vCPUs (Intel Xeon).", "rev-vdW-DF2 single point of a molecule in the DFT code, with a search for lower electronic states (3 atoms): 25 s on 8 vCPUs (Intel Xeon).", "RPBE single point of a molecule in the DFT code, with a search for lower electronic states (3 atoms): 47 s on 8 vCPUs (Intel Xeon).", "rev-vdW-DF2 single point, with a search for lower electronic states, 2 runs (70 atoms): 92 to 207 s each on 16 vCPUs (AMD EPYC, Intel Xeon).", "RPBE single point, with a search for lower electronic states, 2 runs (70 atoms): 71 to 97 s each on 16 vCPUs (AMD EPYC).", "rev-vdW-DF2 single points on 3 structures in the DFT code, with a search for lower electronic states (70 atoms): 388 s on 16 vCPUs (Intel Xeon).", "RPBE single points on 3 structures in the DFT code, with a search for lower electronic states (70 atoms): 299 s on 16 vCPUs (Intel Xeon).", "r²SCAN+rVV10 force constants by finite differences in the DFT code, 4 runs (67 to 70 atoms): 333 to 1,178 s each on 16 vCPUs (AMD EPYC, Intel Xeon).", "r²SCAN+rVV10 force constants by finite differences in the DFT code (3 atoms): 122 s on 8 vCPUs (Intel Xeon)."]}